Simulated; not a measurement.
{"formula": "NiRhGe2", "space_group": "Pmn2_1", "property": "orbital make-up of the electronic states", "method": {"name": "r²SCAN, with Löwdin's projections of the states", "program": "our DFT code", "known_error": "In our tests on 61 crystals, our DFT code and VASP agreed within 0.05 eV on a centre and 1 point on a share nine times in ten, but another choice of orbitals often changes a share by 10 to 60% of itself, and typically moves a centre by 0.1 eV, or by 0.3 for an early metal's d and 0.7 for a metal's p."}, "notes": ["Our DFT code projects the states on free atoms' orbitals, made orthogonal by Löwdin's method, and our own script averages over energy, so counts and shares are approximate.", "A shell's centre is the mean energy of the middle 80% of its filled states, over all its element's atoms, and its marks are the means around their 10% and 90% points. Its count includes its share of the bonds, so a formally empty shell has one too.", "Energies are from the Fermi level, and states are counted down to −12 eV, or −17 for Ge 4s and Ge 4p. A shell may have gaps between its marks, so its centre is a mean and needn't be a level. Weight in a distant band can pull a mark far out, and the centre too.", "Densities of states are of both spins, and are converged to about 5%, except beside narrow peaks and in dips. Those at the Fermi level are averaged over about 0.1 eV, so beside a steep edge they take in its tail.", "The rest of the states lies in shells that aren't named, such as most elements' outer s, or in no orbital, as between the atoms. Most metals' empty p shells aren't projected on, so their neighbours' counts and shares take in part of that weight."], "structure": {"cell": {"a": 3.475, "b": 5.402, "c": 6.106}, "sites": [["Ni", "2a", 0, 0.2478, 0], ["Rh", "2a", 0, 0.7453, 0.1059], ["Ge", "2a", 0, 0.056, 0.3839], ["Ge", "2a", 0, 0.5647, 0.722]], "relaxed_in": "r²SCAN", "starting_structure": "a calculated one from the Open Quantum Materials Database"}, "values": {"filled_shells": {"Ni 3d": {"electrons_per_atom": 8.9, "centre_eV": -2.24, "lower_mark_eV": -3.8, "upper_mark_eV": -1.2}, "Rh 4d": {"electrons_per_atom": 8.4, "centre_eV": -3.19, "lower_mark_eV": -5.7, "upper_mark_eV": -1.2}, "Ge 4s": {"electrons_per_atom": 1.4, "centre_eV": -9.12, "lower_mark_eV": -11.4, "upper_mark_eV": -4.0}, "Ge 4p": {"electrons_per_atom": 2.7, "centre_eV": -3.9, "lower_mark_eV": -7.8, "upper_mark_eV": -1.1}}, "states_at_the_fermi_level_per_eV_per_atom": 0.3, "mean_states_per_eV_per_atom_in_ranges_from_the_fermi_level": {"−1.5 to 0 eV": 0.61, "−0.3 to 0 eV": 0.21, "0 to 0.3 eV": 0.35, "0 to 1.5 eV": 0.34}, "shares_at_the_fermi_level_percent": {"Rh 4d": 34, "Ni 3d": 29, "Ge 4p": 28, "Ge 4s": 5, "the rest": 4}, "states_at_the_fermi_level_per_eV_per_atom_of_its_element": {"Ni 3d": 0.35, "Rh 4d": 0.41, "Ge 4s": 0.032, "Ge 4p": 0.17}}, "ground_state": {"method": "r²SCAN", "program": "our DFT code", "energy_above_hull_meV_per_atom": 0, "magnetic_order": "none"}, "notes_on_the_results": {"notes": ["Within 1.5 eV of the Fermi level the density of states, per eV and atom and averaged over about 0.1 eV, is highest (1.72) at the lower end of that range. Within 1.5 eV of the Fermi level it is lowest (0.19) at −0.20 eV."]}, "run_times": {"this_property": ["Our DFT code, r²SCAN single point with density of states (8 atoms, 420 k-points, 2,508-point k-mesh for the density of states): 39 s on 16 vCPUs (AMD EPYC)."]}}